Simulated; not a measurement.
{"series": "An insertion into one of a surface atom's bonds (the etchant: CF₂; the atom's end groups: F₃; the atom's bonds to the solid: 1; the earlier steps: 2 × HF; the kind of bond: one to the solid)", "what_changes": "the surface and its site", "about": "These values are gathered from the members' own records, and the series may have further members that aren't given here. A pair of members is compared in the methods that have both. The methods disagree on it if two put it in opposite orders, each by more than any stated margin, and it's otherwise too close to tell if one is within that margin. Signs are counted likewise. A percentage is null where the mean size is within the margin. Agreement between methods doesn't show that they're right.", "quantities": [{"quantity": "the barrier from the lowest earlier minimum on the surface to the saddle, in eV", "methods_and_checks": ["Plane-wave PAW DFT on slabs in VASP 6.6.1, with no zero-point terms. A learned potential proposed the structures, r²SCAN+rVV10 converged them, and any other method is a single point on those. Where 17 saddles from the same search were set against experiments, mostly for small molecules on silicon and metals, r²SCAN+rVV10's energy from the gas was off by 0.38 eV on average (70% of their mean size), and too low in 16. Against seven measured activation energies of eliminations from silanes, halodisilanes and germanes in the gas, r²SCAN+rVV10 with zero-point terms was off by 0.18 eV on average (8%), and missed our mark on the changes between like reactions (0.28 eV off, or about 100% of their mean size). On those molecules ωB97M-V (7%) and CCSD(T) (5%) met our marks. These checks, and any counts of repeated searches, are from calculations in our DFT code, another code. The quickest 26 of 28 steps that were searched afresh in both codes had the same sort of outcome, though in one a search found only a part of the path. Their r²SCAN+rVV10 barriers and other energies differed by a mean 0.018 eV (under 2%), and by at most 0.05 eV but for two reaction energies (0.13 and 0.28 eV), whose searches probably found different products. The other 2 weren't compared. RPBE has no dispersion term, so can put a state that dispersion binds, as it does a large adsorbed molecule, far too high. The methods' agreement is therefore also counted without it. A value “on a cluster” is a hybrid's on the slab, corrected to the named method on a cluster that is cut from it, and so isn't independent of that hybrid's."], "members": [{"member": "amorphous SiO₂ with 4.1 F per nm²; site 1; (*O)SiF₃; bond to *O (a back bond)", "note": "Its own record lists a doubt.", "r²SCAN+rVV10": 0.71, "CCSD(T) on a cluster": 1.27, "HSE06-D3(BJ)": 0.92, "rev-vdW-DF2": 0.83, "RPBE": 1.46, "ωB97M-V on a cluster": 1.13}, {"member": "α-cristobalite SiO₂(101) with 4.9 F per nm²; site 1; (*O)SiF₃; bond to *O (a back bond)", "r²SCAN+rVV10": 0.8, "CCSD(T) on a cluster": 1.31, "HSE06-D3(BJ)": 0.96, "rev-vdW-DF2": 0.78, "RPBE": 1.04, "ωB97M-V on a cluster": 1.18}, {"member": "α-cristobalite SiO₂(101) with 4.9 single silanols per nm²; site 1; (*O)SiF₃; bond to *O (a back bond)", "r²SCAN+rVV10": 0.72, "CCSD(T) on a cluster": 1.21, "HSE06-D3(BJ)": 0.86, "rev-vdW-DF2": 0.7, "RPBE": 1.03, "ωB97M-V on a cluster": 1.07}], "agreement": {"margin": 0.03, "all methods but CCSD(T) on a cluster and RPBE and ωB97M-V on a cluster": {"on_each_member's_sign": {"agree": 3, "disagree": 0}, "on_each_pair's_order": {"agree": 1, "disagree": 1, "too_close_to_tell": 1}}, "all methods": {"on_each_member's_sign": {"agree": 3, "disagree": 0}, "on_each_pair's_order": {"agree": 0, "disagree": 1, "too_close_to_tell": 2}}, "HSE06-D3(BJ) against r²SCAN+rVV10": {"on_each_member's_sign": {"agree": 3, "disagree": 0}, "on_each_pair's_order": {"agree": 2, "disagree": 0, "too_close_to_tell": 1}, "mean_difference": 0.17, "mean_absolute_difference_as_percent_of_the_mean_size": 22.9, "mean_absolute_difference_in_changes_between_members_as_percent_of_their_mean_size": 77.8}, "rev-vdW-DF2 against r²SCAN+rVV10": {"on_each_member's_sign": {"agree": 3, "disagree": 0}, "on_each_pair's_order": {"agree": 1, "disagree": 1, "too_close_to_tell": 1}, "mean_difference": 0.0267, "mean_absolute_difference_as_percent_of_the_mean_size": 7.2, "mean_absolute_difference_in_changes_between_members_as_percent_of_their_mean_size": 155.6}, "CCSD(T) on a cluster against r²SCAN+rVV10": {"on_each_member's_sign": {"agree": 3, "disagree": 0}, "on_each_pair's_order": {"agree": 2, "disagree": 0, "too_close_to_tell": 1}, "mean_difference": 0.52, "mean_absolute_difference_as_percent_of_the_mean_size": 70.0, "mean_absolute_difference_in_changes_between_members_as_percent_of_their_mean_size": 77.8}, "RPBE against r²SCAN+rVV10": {"on_each_member's_sign": {"agree": 3, "disagree": 0}, "on_each_pair's_order": {"agree": 0, "disagree": 1, "too_close_to_tell": 2}, "mean_difference": 0.433, "mean_absolute_difference_as_percent_of_the_mean_size": 58.3, "mean_absolute_difference_in_changes_between_members_as_percent_of_their_mean_size": 566.7}, "ωB97M-V on a cluster against r²SCAN+rVV10": {"on_each_member's_sign": {"agree": 3, "disagree": 0}, "on_each_pair's_order": {"agree": 2, "disagree": 0, "too_close_to_tell": 1}, "mean_difference": 0.383, "mean_absolute_difference_as_percent_of_the_mean_size": 51.6, "mean_absolute_difference_in_changes_between_members_as_percent_of_their_mean_size": 77.8}}}, {"quantity": "the largest rise on the whole way from the reactants to the products, any desorption included, in eV", "methods_and_checks": ["Plane-wave PAW DFT on slabs in VASP 6.6.1, with no zero-point terms. A learned potential proposed the structures, r²SCAN+rVV10 converged them, and any other method is a single point on those. Where 17 saddles from the same search were set against experiments, mostly for small molecules on silicon and metals, r²SCAN+rVV10's energy from the gas was off by 0.38 eV on average (70% of their mean size), and too low in 16. Against seven measured activation energies of eliminations from silanes, halodisilanes and germanes in the gas, r²SCAN+rVV10 with zero-point terms was off by 0.18 eV on average (8%), and missed our mark on the changes between like reactions (0.28 eV off, or about 100% of their mean size). On those molecules ωB97M-V (7%) and CCSD(T) (5%) met our marks. These checks, and any counts of repeated searches, are from calculations in our DFT code, another code. The quickest 26 of 28 steps that were searched afresh in both codes had the same sort of outcome, though in one a search found only a part of the path. Their r²SCAN+rVV10 barriers and other energies differed by a mean 0.018 eV (under 2%), and by at most 0.05 eV but for two reaction energies (0.13 and 0.28 eV), whose searches probably found different products. The other 2 weren't compared. RPBE has no dispersion term, so can put a state that dispersion binds, as it does a large adsorbed molecule, far too high. The methods' agreement is therefore also counted without it. A value “on a cluster” is a hybrid's on the slab, corrected to the named method on a cluster that is cut from it, and so isn't independent of that hybrid's."], "members": [{"member": "amorphous SiO₂ with 4.1 F per nm²; site 1; (*O)SiF₃; bond to *O (a back bond)", "note": "Its own record lists a doubt.", "r²SCAN+rVV10": 0.71, "CCSD(T) on a cluster": 1.27, "HSE06-D3(BJ)": 0.92, "rev-vdW-DF2": 0.83, "RPBE": 1.6, "ωB97M-V on a cluster": 1.13}, {"member": "α-cristobalite SiO₂(101) with 4.9 F per nm²; site 1; (*O)SiF₃; bond to *O (a back bond)", "r²SCAN+rVV10": 0.8, "CCSD(T) on a cluster": 1.31, "HSE06-D3(BJ)": 0.96, "rev-vdW-DF2": 0.78, "RPBE": 1.04, "ωB97M-V on a cluster": 1.18}, {"member": "α-cristobalite SiO₂(101) with 4.9 single silanols per nm²; site 1; (*O)SiF₃; bond to *O (a back bond)", "r²SCAN+rVV10": 0.72, "CCSD(T) on a cluster": 1.21, "HSE06-D3(BJ)": 0.86, "rev-vdW-DF2": 0.7, "RPBE": 1.03, "ωB97M-V on a cluster": 1.07}], "agreement": {"margin": 0.03, "all methods but CCSD(T) on a cluster and RPBE and ωB97M-V on a cluster": {"on_each_member's_sign": {"agree": 3, "disagree": 0}, "on_each_pair's_order": {"agree": 1, "disagree": 1, "too_close_to_tell": 1}}, "all methods": {"on_each_member's_sign": {"agree": 3, "disagree": 0}, "on_each_pair's_order": {"agree": 0, "disagree": 1, "too_close_to_tell": 2}}, "HSE06-D3(BJ) against r²SCAN+rVV10": {"on_each_member's_sign": {"agree": 3, "disagree": 0}, "on_each_pair's_order": {"agree": 2, "disagree": 0, "too_close_to_tell": 1}, "mean_difference": 0.17, "mean_absolute_difference_as_percent_of_the_mean_size": 22.9, "mean_absolute_difference_in_changes_between_members_as_percent_of_their_mean_size": 77.8}, "rev-vdW-DF2 against r²SCAN+rVV10": {"on_each_member's_sign": {"agree": 3, "disagree": 0}, "on_each_pair's_order": {"agree": 1, "disagree": 1, "too_close_to_tell": 1}, "mean_difference": 0.0267, "mean_absolute_difference_as_percent_of_the_mean_size": 7.2, "mean_absolute_difference_in_changes_between_members_as_percent_of_their_mean_size": 155.6}, "CCSD(T) on a cluster against r²SCAN+rVV10": {"on_each_member's_sign": {"agree": 3, "disagree": 0}, "on_each_pair's_order": {"agree": 2, "disagree": 0, "too_close_to_tell": 1}, "mean_difference": 0.52, "mean_absolute_difference_as_percent_of_the_mean_size": 70.0, "mean_absolute_difference_in_changes_between_members_as_percent_of_their_mean_size": 77.8}, "RPBE against r²SCAN+rVV10": {"on_each_member's_sign": {"agree": 3, "disagree": 0}, "on_each_pair's_order": {"agree": 0, "disagree": 1, "too_close_to_tell": 2}, "mean_difference": 0.48, "mean_absolute_difference_as_percent_of_the_mean_size": 64.6, "mean_absolute_difference_in_changes_between_members_as_percent_of_their_mean_size": 722.2}, "ωB97M-V on a cluster against r²SCAN+rVV10": {"on_each_member's_sign": {"agree": 3, "disagree": 0}, "on_each_pair's_order": {"agree": 2, "disagree": 0, "too_close_to_tell": 1}, "mean_difference": 0.383, "mean_absolute_difference_as_percent_of_the_mean_size": 51.6, "mean_absolute_difference_in_changes_between_members_as_percent_of_their_mean_size": 77.8}}}, {"quantity": "the saddle's energy from the gas, in eV", "methods_and_checks": ["Plane-wave PAW DFT on slabs in VASP 6.6.1, with no zero-point terms. A learned potential proposed the structures, r²SCAN+rVV10 converged them, and any other method is a single point on those. Where 17 saddles from the same search were set against experiments, mostly for small molecules on silicon and metals, r²SCAN+rVV10's energy from the gas was off by 0.38 eV on average (70% of their mean size), and too low in 16. Against seven measured activation energies of eliminations from silanes, halodisilanes and germanes in the gas, r²SCAN+rVV10 with zero-point terms was off by 0.18 eV on average (8%), and missed our mark on the changes between like reactions (0.28 eV off, or about 100% of their mean size). On those molecules ωB97M-V (7%) and CCSD(T) (5%) met our marks. These checks, and any counts of repeated searches, are from calculations in our DFT code, another code. The quickest 26 of 28 steps that were searched afresh in both codes had the same sort of outcome, though in one a search found only a part of the path. Their r²SCAN+rVV10 barriers and other energies differed by a mean 0.018 eV (under 2%), and by at most 0.05 eV but for two reaction energies (0.13 and 0.28 eV), whose searches probably found different products. The other 2 weren't compared. RPBE has no dispersion term, so can put a state that dispersion binds, as it does a large adsorbed molecule, far too high. The methods' agreement is therefore also counted without it. A value “on a cluster” is a hybrid's on the slab, corrected to the named method on a cluster that is cut from it, and so isn't independent of that hybrid's."], "members": [{"member": "amorphous SiO₂ with 4.1 F per nm²; site 1; (*O)SiF₃; bond to *O (a back bond)", "note": "Its own record lists a doubt.", "r²SCAN+rVV10": 0.41, "CCSD(T) on a cluster": 1.05, "HSE06-D3(BJ)": 0.69, "rev-vdW-DF2": 0.59, "RPBE": 1.6, "ωB97M-V on a cluster": 0.9}, {"member": "α-cristobalite SiO₂(101) with 4.9 F per nm²; site 1; (*O)SiF₃; bond to *O (a back bond)", "r²SCAN+rVV10": 0.29, "CCSD(T) on a cluster": 0.88, "HSE06-D3(BJ)": 0.52, "rev-vdW-DF2": 0.33, "RPBE": 0.97, "ωB97M-V on a cluster": 0.74}, {"member": "α-cristobalite SiO₂(101) with 4.9 single silanols per nm²; site 1; (*O)SiF₃; bond to *O (a back bond)", "r²SCAN+rVV10": 0.31, "CCSD(T) on a cluster": 0.87, "HSE06-D3(BJ)": 0.53, "rev-vdW-DF2": 0.36, "RPBE": 1.01, "ωB97M-V on a cluster": 0.74}], "agreement": {"margin": 0.03, "all methods but CCSD(T) on a cluster and RPBE and ωB97M-V on a cluster": {"on_each_member's_sign": {"agree": 3, "disagree": 0}, "on_each_pair's_order": {"agree": 2, "disagree": 0, "too_close_to_tell": 1}}, "all methods": {"on_each_member's_sign": {"agree": 3, "disagree": 0}, "on_each_pair's_order": {"agree": 2, "disagree": 0, "too_close_to_tell": 1}}, "HSE06-D3(BJ) against r²SCAN+rVV10": {"on_each_member's_sign": {"agree": 3, "disagree": 0}, "on_each_pair's_order": {"agree": 2, "disagree": 0, "too_close_to_tell": 1}, "mean_difference": 0.243, "mean_absolute_difference_as_percent_of_the_mean_size": 72.3, "mean_absolute_difference_in_changes_between_members_as_percent_of_their_mean_size": 50.0}, "rev-vdW-DF2 against r²SCAN+rVV10": {"on_each_member's_sign": {"agree": 3, "disagree": 0}, "on_each_pair's_order": {"agree": 2, "disagree": 0, "too_close_to_tell": 1}, "mean_difference": 0.09, "mean_absolute_difference_as_percent_of_the_mean_size": 26.7, "mean_absolute_difference_in_changes_between_members_as_percent_of_their_mean_size": 116.7}, "CCSD(T) on a cluster against r²SCAN+rVV10": {"on_each_member's_sign": {"agree": 3, "disagree": 0}, "on_each_pair's_order": {"agree": 2, "disagree": 0, "too_close_to_tell": 1}, "mean_difference": 0.597, "mean_absolute_difference_as_percent_of_the_mean_size": 177.2, "mean_absolute_difference_in_changes_between_members_as_percent_of_their_mean_size": 66.7}, "RPBE against r²SCAN+rVV10": {"on_each_member's_sign": {"agree": 3, "disagree": 0}, "on_each_pair's_order": {"agree": 2, "disagree": 0, "too_close_to_tell": 1}, "mean_difference": 0.857, "mean_absolute_difference_as_percent_of_the_mean_size": 254.5, "mean_absolute_difference_in_changes_between_members_as_percent_of_their_mean_size": 425.0}, "ωB97M-V on a cluster against r²SCAN+rVV10": {"on_each_member's_sign": {"agree": 3, "disagree": 0}, "on_each_pair's_order": {"agree": 2, "disagree": 0, "too_close_to_tell": 1}, "mean_difference": 0.457, "mean_absolute_difference_as_percent_of_the_mean_size": 135.6, "mean_absolute_difference_in_changes_between_members_as_percent_of_their_mean_size": 50.0}}}, {"quantity": "the adsorption energy, in eV", "methods_and_checks": ["Plane-wave PAW DFT on slabs in VASP 6.6.1, with no zero-point terms. A learned potential proposed the structures, r²SCAN+rVV10 converged them, and any other method is a single point on those. Where 17 saddles from the same search were set against experiments, mostly for small molecules on silicon and metals, r²SCAN+rVV10's energy from the gas was off by 0.38 eV on average (70% of their mean size), and too low in 16. Against seven measured activation energies of eliminations from silanes, halodisilanes and germanes in the gas, r²SCAN+rVV10 with zero-point terms was off by 0.18 eV on average (8%), and missed our mark on the changes between like reactions (0.28 eV off, or about 100% of their mean size). On those molecules ωB97M-V (7%) and CCSD(T) (5%) met our marks. These checks, and any counts of repeated searches, are from calculations in our DFT code, another code. The quickest 26 of 28 steps that were searched afresh in both codes had the same sort of outcome, though in one a search found only a part of the path. Their r²SCAN+rVV10 barriers and other energies differed by a mean 0.018 eV (under 2%), and by at most 0.05 eV but for two reaction energies (0.13 and 0.28 eV), whose searches probably found different products. The other 2 weren't compared. RPBE has no dispersion term, so can put a state that dispersion binds, as it does a large adsorbed molecule, far too high. The methods' agreement is therefore also counted without it. A value “on a cluster” is a hybrid's on the slab, corrected to the named method on a cluster that is cut from it, and so isn't independent of that hybrid's."], "members": [{"member": "amorphous SiO₂ with 4.1 F per nm²; site 1; (*O)SiF₃; bond to *O (a back bond)", "note": "Its own record lists a doubt.", "r²SCAN+rVV10": -0.3, "CCSD(T) on a cluster": -0.23, "HSE06-D3(BJ)": -0.23, "rev-vdW-DF2": -0.24, "RPBE": 0.14, "ωB97M-V on a cluster": -0.23}, {"member": "α-cristobalite SiO₂(101) with 4.9 F per nm²; site 1; (*O)SiF₃; bond to *O (a back bond)", "r²SCAN+rVV10": -0.51, "CCSD(T) on a cluster": -0.43, "HSE06-D3(BJ)": -0.44, "rev-vdW-DF2": -0.45, "RPBE": -0.07, "ωB97M-V on a cluster": -0.44}, {"member": "α-cristobalite SiO₂(101) with 4.9 single silanols per nm²; site 1; (*O)SiF₃; bond to *O (a back bond)", "r²SCAN+rVV10": -0.41, "CCSD(T) on a cluster": -0.33, "HSE06-D3(BJ)": -0.34, "rev-vdW-DF2": -0.34, "RPBE": -0.02, "ωB97M-V on a cluster": -0.33}], "agreement": {"margin": 0.03, "all methods but CCSD(T) on a cluster and RPBE and ωB97M-V on a cluster": {"on_each_member's_sign": {"agree": 3, "disagree": 0}, "on_each_pair's_order": {"agree": 3, "disagree": 0}}, "all methods": {"on_each_member's_sign": {"agree": 1, "disagree": 1, "too_close_to_tell": 1}, "on_each_pair's_order": {"agree": 3, "disagree": 0}}, "HSE06-D3(BJ) against r²SCAN+rVV10": {"on_each_member's_sign": {"agree": 3, "disagree": 0}, "on_each_pair's_order": {"agree": 3, "disagree": 0}, "mean_difference": 0.07, "mean_absolute_difference_as_percent_of_the_mean_size": 17.2, "mean_absolute_difference_in_changes_between_members_as_percent_of_their_mean_size": 0.0}, "rev-vdW-DF2 against r²SCAN+rVV10": {"on_each_member's_sign": {"agree": 3, "disagree": 0}, "on_each_pair's_order": {"agree": 3, "disagree": 0}, "mean_difference": 0.0633, "mean_absolute_difference_as_percent_of_the_mean_size": 15.6, "mean_absolute_difference_in_changes_between_members_as_percent_of_their_mean_size": 4.8}, "CCSD(T) on a cluster against r²SCAN+rVV10": {"on_each_member's_sign": {"agree": 3, "disagree": 0}, "on_each_pair's_order": {"agree": 3, "disagree": 0}, "mean_difference": 0.0767, "mean_absolute_difference_as_percent_of_the_mean_size": 18.9, "mean_absolute_difference_in_changes_between_members_as_percent_of_their_mean_size": 4.8}, "RPBE against r²SCAN+rVV10": {"on_each_member's_sign": {"agree": 1, "disagree": 1, "too_close_to_tell": 1}, "on_each_pair's_order": {"agree": 3, "disagree": 0}, "mean_difference": 0.423, "mean_absolute_difference_as_percent_of_the_mean_size": 104.1, "mean_absolute_difference_in_changes_between_members_as_percent_of_their_mean_size": 23.8}, "ωB97M-V on a cluster against r²SCAN+rVV10": {"on_each_member's_sign": {"agree": 3, "disagree": 0}, "on_each_pair's_order": {"agree": 3, "disagree": 0}, "mean_difference": 0.0733, "mean_absolute_difference_as_percent_of_the_mean_size": 18.0, "mean_absolute_difference_in_changes_between_members_as_percent_of_their_mean_size": 4.8}}}, {"quantity": "the reaction energy, in eV", "methods_and_checks": ["Plane-wave PAW DFT on slabs in VASP 6.6.1, with no zero-point terms. A learned potential proposed the structures, r²SCAN+rVV10 converged them, and any other method is a single point on those. Where 17 saddles from the same search were set against experiments, mostly for small molecules on silicon and metals, r²SCAN+rVV10's energy from the gas was off by 0.38 eV on average (70% of their mean size), and too low in 16. Against seven measured activation energies of eliminations from silanes, halodisilanes and germanes in the gas, r²SCAN+rVV10 with zero-point terms was off by 0.18 eV on average (8%), and missed our mark on the changes between like reactions (0.28 eV off, or about 100% of their mean size). On those molecules ωB97M-V (7%) and CCSD(T) (5%) met our marks. These checks, and any counts of repeated searches, are from calculations in our DFT code, another code. The quickest 26 of 28 steps that were searched afresh in both codes had the same sort of outcome, though in one a search found only a part of the path. Their r²SCAN+rVV10 barriers and other energies differed by a mean 0.018 eV (under 2%), and by at most 0.05 eV but for two reaction energies (0.13 and 0.28 eV), whose searches probably found different products. The other 2 weren't compared. RPBE has no dispersion term, so can put a state that dispersion binds, as it does a large adsorbed molecule, far too high. The methods' agreement is therefore also counted without it. A value “on a cluster” is a hybrid's on the slab, corrected to the named method on a cluster that is cut from it, and so isn't independent of that hybrid's."], "members": [{"member": "amorphous SiO₂ with 4.1 F per nm²; site 1; (*O)SiF₃; bond to *O (a back bond)", "note": "Its own record lists a doubt. It's to the lowest product found. The path's own is -0.56 eV in r²SCAN+rVV10. In the lowest product F101 lies 2.5 Å under Si74, where it may not get directly from the gas. In the lowest product F102 lies 2.5 Å under Si74, where it may not get directly from the gas.", "r²SCAN+rVV10": -1.14, "HSE06-D3(BJ)": -1.03, "rev-vdW-DF2": -1.09, "RPBE": -0.48}, {"member": "α-cristobalite SiO₂(101) with 4.9 F per nm²; site 1; (*O)SiF₃; bond to *O (a back bond)", "r²SCAN+rVV10": -1.01, "CCSD(T) on a cluster": -0.63, "HSE06-D3(BJ)": -0.96, "rev-vdW-DF2": -0.99, "RPBE": -0.5, "ωB97M-V on a cluster": -0.72}, {"member": "α-cristobalite SiO₂(101) with 4.9 single silanols per nm²; site 1; (*O)SiF₃; bond to *O (a back bond)", "note": "It's to the lowest product found. The path's own is -0.89 eV in r²SCAN+rVV10.", "r²SCAN+rVV10": -1.07, "HSE06-D3(BJ)": -1.0, "rev-vdW-DF2": -1.04, "RPBE": -0.53}], "agreement": {"margin": 0.03, "all methods but RPBE and CCSD(T) on a cluster and ωB97M-V on a cluster": {"on_each_member's_sign": {"agree": 3, "disagree": 0}, "on_each_pair's_order": {"agree": 2, "disagree": 0, "too_close_to_tell": 1}}, "all methods": {"on_each_member's_sign": {"agree": 3, "disagree": 0}, "on_each_pair's_order": {"agree": 0, "disagree": 1, "too_close_to_tell": 2}}, "HSE06-D3(BJ) against r²SCAN+rVV10": {"on_each_member's_sign": {"agree": 3, "disagree": 0}, "on_each_pair's_order": {"agree": 2, "disagree": 0, "too_close_to_tell": 1}, "mean_difference": 0.0767, "mean_absolute_difference_as_percent_of_the_mean_size": 7.1, "mean_absolute_difference_in_changes_between_members_as_percent_of_their_mean_size": 46.2}, "rev-vdW-DF2 against r²SCAN+rVV10": {"on_each_member's_sign": {"agree": 3, "disagree": 0}, "on_each_pair's_order": {"agree": 3, "disagree": 0}, "mean_difference": 0.0333, "mean_absolute_difference_as_percent_of_the_mean_size": 3.1, "mean_absolute_difference_in_changes_between_members_as_percent_of_their_mean_size": 23.1}, "RPBE against r²SCAN+rVV10": {"on_each_member's_sign": {"agree": 3, "disagree": 0}, "on_each_pair's_order": {"agree": 0, "disagree": 1, "too_close_to_tell": 2}, "mean_difference": 0.57, "mean_absolute_difference_as_percent_of_the_mean_size": 53.1, "mean_absolute_difference_in_changes_between_members_as_percent_of_their_mean_size": 115.4}}}]}